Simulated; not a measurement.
{"formula": "CaNi4Ag", "space_group": "F-43m", "property": "relaxed structure and formation energy", "method": {"name": "r²SCAN", "program": "dft", "known_error": "On magnetic metals in our tests, it missed measured formation enthalpies by 0.08 eV per atom and volumes by 2% on average. Its competing phases and elements may have used any of our builds. Put on one zero, their energies agreed within 0.13 meV per atom in nine of ten, but about one magnetic run in fifty ended in another state."}, "notes": ["A learned potential took the relaxation's first steps, and DFT finished it. No distortion of lower symmetry was looked for, except any that an order of spins or orbitals brings, so the crystal may be unstable against one.", "The hull is built from a list of measured and predicted phases of these elements, in the same method. Most of those were relaxed by a learned potential and then loosely by DFT, which in a few left the potential's cell as it was.", "In our tests the cohesive energies of 22 transition metals missed by 0.4 eV per atom on average, and a compound carries its elements' errors in proportion.", "The states at the Fermi level are averaged over about 0.1 eV.", "The formation energy is relative to fcc Ca, ferromagnetic fcc Ni and fcc Ag.", "Our list of phases has no other structure of this formula, so none was compared.", "r²SCAN can give a metal moments that are too large, or that the real one lacks, and can choose the wrong order."], "values": {"formation_energy_eV_per_atom": -0.014, "energy_above_hull_meV_per_atom": 95, "cohesive_energy_eV_per_atom": 3.94, "band_gap_eV": 0.0, "states_at_fermi_level_per_eV_per_atom": 0.73, "unenhanced_sommerfeld_coefficient_mJ_per_K2_per_mol_of_atoms": 1.71, "density_g_per_cm3": 7.62, "volume_Å3_per_atom": 13.89, "magnetic_order": "ferromagnetic", "kind_of_order_is_decided_in_this_method": true, "net_moment_μB_per_formula_unit": 1.84, "dimensions_of_bonding": 3, "is_polar": false, "nearest_neighbours_Å": {"Ni–Ni": 2.44, "Ni–Ag": 2.87, "Ca–Ni": 2.88}, "neighbours": {"Ca": "12 Ni at 2.88 Å and 4 Ag at 3.00 Å", "Ni": "6 Ni (3 at 2.44 and 3 at 2.46 Å), 3 Ag at 2.87 Å and 3 Ca at 2.88 Å [icosahedron]", "Ag": "12 Ni at 2.87 Å and 4 Ca at 3.00 Å"}, "lowest_mixture_of_other_formulas": [{"formula": "Ca2Ni7", "space_group": "R-3m", "share_of_atoms": 0.375, "formation_energy_eV_per_atom": -0.105, "structure_is_from": "the Materials Project"}, {"formula": "Ni", "share_of_atoms": 0.375}, {"formula": "CaAg2", "space_group": "Imma", "share_of_atoms": 0.25, "formation_energy_eV_per_atom": -0.28, "structure_is_from": "the Materials Project"}], "energy_above_that_mixture_meV_per_atom": 95}, "structure": {"cell": {"a": 6.934}, "sites": [["Ca", "4a", 0, 0, 0], ["Ni", "16e", 0.6246, 0.6246, 0.6246], ["Ag", "4c", 0.25, 0.25, 0.25]], "relaxed_in": "r²SCAN", "before_relaxation": {"source": "a calculated one from the Alexandria database", "space_group": "F-43m", "cell": {"a": 7.003}, "sites": [["Ca", "4a", 0, 0, 0], ["Ni", "16e", 0.6247, 0.6247, 0.6247], ["Ag", "4c", 0.25, 0.25, 0.25]]}}, "run_times": {"relaxation_and_ground_state": ["The learned potential PET-OMat, first guess at the structure, which DFT may not use (6 atoms): 9 s on 4 vCPUs (AMD EPYC).", "r²SCAN single point, 10 runs: from 5 s (6 atoms, 8×8×8 k-mesh, light settings) to 57 s (12 atoms, 256 k-points, spin-polarised, light settings) on 4 vCPUs (AMD EPYC), summing to 4.2 min.", "r²SCAN single point (12 atoms, 256 k-points, spin-polarised, light settings): 37 s on 16 vCPUs (AMD EPYC).", "r²SCAN relaxation, 2 runs (6 atoms, 432 k-points, 5 steps): 10 s and 14 s (spin-polarised) on 4 vCPUs (AMD EPYC).", "r²SCAN single point (12 atoms, 256 k-points, spin-polarised, light settings): 2.0 min on 4 vCPUs (AMD EPYC).", "r²SCAN single point with band energies (6 atoms, 1,024 k-points, bands at 108 k-points, spin-polarised): 28 s on 4 vCPUs (AMD EPYC).", "Together these used 39 vCPU-minutes."]}}